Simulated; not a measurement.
{"formula": "Y6Si2SbTe3", "space_group": "C2/m", "property": "Bader charges", "method": {"name": "r²SCAN+rVV10, with Bader's analysis of the density", "program": "our DFT code", "known_error": "In our tests on over 100 crystals, our DFT code's and VASP's mean charges of an element differed by 0.01 e in the median, and by about 0.3 e at most, in perchlorates, where our DFT code's match a calculation with all the electrons."}, "notes": ["A Bader charge is not an oxidation state: in a salt it's usually smaller, and in an alloy it also counts how the atoms share the space.", "Our own script averages the atoms' charges, and gives any maximum of the density on a bond between two like atoms of a non-metal or metalloid to those atoms.", "Electrons between the atoms, as in an electride, count as an atom's unless the density has a maximum there.", "The values leave out spin–orbit coupling."], "structure": {"cell": {"a": 18.787, "b": 4.261, "c": 8.646, "beta": 104}, "sites": [["Y", "4i", 0.1676, 0, 0.1101], ["Y", "4i", 0.1744, 0, 0.5671], ["Y", "4i", 0.4882, 0, 0.7492], ["Si", "4i", 0.3322, 0, 0.6646], ["Sb", "2a", 0, 0, 0], ["Te", "2c", 0, 0, 0.5], ["Te", "4i", 0.3369, 0, 0.166]], "relaxed_in": "r²SCAN+rVV10", "starting_structure": "a calculated one from the Alexandria database"}, "values": {"mean_charges_e": {"Y": 1.72, "Si": -2.16, "Sb": -1.79, "Te": -1.41}, "mean_basin_volumes_Å3": {"Y": 16.7, "Si": 36.0, "Sb": 40.3, "Te": 41.1}}, "ground_state": {"method": "r²SCAN+rVV10", "program": "our DFT code", "energy_above_hull_meV_per_atom": 4, "magnetic_order": "none"}, "run_times": {"this_property": ["Our DFT code, r²SCAN+rVV10 single point with Bader charges (12 atoms, 288 k-points): 21 s on 16 vCPUs (AMD EPYC)."]}}